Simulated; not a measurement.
{"formula": "CH6CaCl3N3", "space_group": "Pnma", "property": "Bader charges", "method": {"name": "r²SCAN+rVV10, with Bader's analysis of the density", "program": "our DFT code", "known_error": "In our tests on over 100 crystals, our DFT code's and VASP's mean charges of an element differed by 0.01 e in the median, and by about 0.3 e at most, in perchlorates, where our DFT code's match a calculation with all the electrons."}, "notes": ["A Bader charge is not an oxidation state: in a salt it's usually smaller, and in an alloy it also counts how the atoms share the space.", "Our own script averages the atoms' charges, and gives any maximum of the density on a bond between two like atoms of a non-metal or metalloid to those atoms.", "The remaining notes are on the crystal's structure and ground state.", "The gap in r²SCAN+rVV10 is typically 20 to 30% too narrow, by our tests."], "caution": "The crystal's structure or ground state is in some doubt; see the notes after the results.", "values": {"mean_charges_e": {"Ca": 1.58, "C": 1.87, "N": -1.31, "H": 0.48, "Cl": -0.8}, "mean_basin_volumes_Å3": {"Ca": 13.0, "C": 4.5, "N": 18.2, "H": 3.2, "Cl": 35.2}}, "structure": {"cell": {"a": 6.971, "b": 8.742, "c": 14.577}, "sites": [["Ca", "4c", 0.0143, 0.25, 0.2406], ["C", "4c", 0.1852, 0.25, 0.5901], ["N", "4c", 0.1761, 0.25, 0.6812], ["N", "8d", 0.1884, 0.1183, 0.5445], ["H", "8d", 0.1876, 0.1513, 0.7171], ["H", "8d", 0.1902, 0.0166, 0.5775], ["H", "8d", 0.1988, 0.1154, 0.4753], ["Cl", "4c", 0.2837, 0.25, 0.107], ["Cl", "8d", 0.2457, 0.543, 0.822]], "relaxed_in": "r²SCAN+rVV10", "starting_structure": "a calculated one from the Alexandria database"}, "ground_state": {"method": "r²SCAN+rVV10", "program": "our DFT code", "energy_above_hull_meV_per_atom": 27, "magnetic_order": "none"}, "notes_on_the_results": {"notes": ["The basins leave out 11% of the cell, where the density is under 0.001 electrons per bohr³.", "The remaining notes are on the crystal's structure and ground state.", "The crystal's relaxation moved far from the starting structure."]}, "run_times": {"this_property": ["Our DFT code, r²SCAN+rVV10 single point with Bader charges (56 atoms, 48 k-points): 30 s on 16 vCPUs (Intel Xeon)."]}}